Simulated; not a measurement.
{"formula": "BaSbP", "space_group": "P2_1/m", "property": "Bader charges", "method": {"name": "r²SCAN+rVV10, with Bader's analysis of the density", "program": "our DFT code", "known_error": "In our tests on over 100 crystals, our DFT code's and VASP's mean charges of an element differed by 0.01 e in the median, and by about 0.3 e at most, in perchlorates, where our DFT code's match a calculation with all the electrons."}, "notes": ["A Bader charge is not an oxidation state: in a salt it's usually smaller, and in an alloy it also counts how the atoms share the space.", "Our own script averages the atoms' charges, and gives any maximum of the density on a bond between two like atoms of a non-metal or metalloid to those atoms.", "Electrons between the atoms, as in an electride, count as an atom's unless the density has a maximum there.", "The values leave out spin–orbit coupling."], "structure": {"cell": {"a": 4.502, "b": 4.171, "c": 9.958, "beta": 101.8}, "sites": [["Ba", "2e", 0.0896, 0.25, 0.196], ["Sb", "2e", 0.7136, 0.25, 0.49], ["P", "2e", 0.4766, 0.25, 0.9457]], "relaxed_in": "r²SCAN+rVV10", "starting_structure": "a calculated one, made by putting other elements into a structure from the Materials Project or the Crystallography Open Database and relaxing it with the learned potential PET-OMat"}, "values": {"mean_charges_e": {"Ba": 1.31, "Sb": -0.48, "P": -0.83}, "mean_basin_volumes_Å3": {"Ba": 27.6, "Sb": 36.1, "P": 27.8}}, "ground_state": {"method": "r²SCAN+rVV10", "program": "our DFT code", "energy_above_hull_meV_per_atom": 37, "magnetic_order": "none"}, "run_times": {"this_property": ["Our DFT code, r²SCAN+rVV10 single point with Bader charges (6 atoms, 480 k-points): 11 s on 16 vCPUs (AMD EPYC)."]}}